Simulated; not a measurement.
{"film": "amorphous InGaZnO₄ of low density (5.24 g/cm³)", "defect": "one added H", "series": "Added H atoms in amorphous InGaZnO₄ of low density (5.24 g/cm³), from site to site", "method": "Plane-wave PAW DFT in our DFT code, at the one k-point (¼, ¼, ¼) and at the film's own fixed lattice. r²SCAN found the structures, with the middle of a smooth cutoff at 330 eV in the searches and then at 540 eV. HSE06, DD-PBE0 and HISS are single points at those structures, at 510 eV. DD-PBE0 has 1/ε∞ = 0.307 of exact exchange, by the film's calculated ε∞, and HISS is a double range-separated hybrid. An even number of electrons was relaxed without spin, and then tested for a lower magnetic state in r²SCAN, but in the hybrids only at saddles with a narrow gap. \"HSE06, relaxed\" is no single point, but has each structure converged again in HSE06. At each charge DFT relaxed starting structures about the site, and for a full shell that stayed there a learned potential proposed more. The lowest form at the site was taken, which needn't be the lowest in the cell. Where hops were searched, it then settled, step by step, into any lower minimum that it reaches with its electrons kept, either over less than 0.2 eV or, if that minimum is no hop away, by a way no higher than its lowest hop. Values are for the settled form unless they say otherwise. H was searched throughout one sphere, of radius 3.5 Å about an O, so its forms lie at different places. At +1 it's a hydroxyl. At −1 it was searched as H⁻ on metal, and separately as a hydroxyl beside two electrons that metals trap within 4.2 Å of the H, and a level takes the lower of those in each method unless it says otherwise. That second search mostly began by drawing two metals together as the O between them made way. It had no learned potential, hops or settling, so how fast its form arises is unknown, and charge 0 wasn't started from it. A formation energy has the Fermi level at the conduction edge, counts O from ½O₂ and H from ½H₂ at rest, and has Kumagai and Oba's correction for a charge's images. A level (q/q′) is the Fermi level at which those charges tie. Levels are counted from the same method's conduction edge in the perfect cell, with its atoms at rest, so a negative one is in the gap and a positive one in the band. That edge is at Γ, from a 2×2×2 mesh. Electrons that spread over more than a quarter of the atoms are the band's, and give no value. Atoms' shares and charges, lengths and harmonic wavenumbers are r²SCAN's. A free energy adds the ideal gas and three modes for each atom that comes or goes, and no other change in the film's vibrations or edges. To see whether the glass itself had relaxed, each full shell's form was undone, with any missing O put back in the best of up to 25 holes. A form one hop away wasn't, and may include such a gain. It's the end of one of the lowest few hops, and others may end lower. In, Ga and Zn count as bonded to O within 2.65, 2.35 and 2.5 Å, and to H within 2.45, 2.2 and 2.25. A bond to O is broken or made if it passes that by 0.15 Å on both sides. Coordinates are in Å from the O, the vacant site, the H or the middle of two H.", "film's_making": "The film is modelled by 8 cubic, periodic and stoichiometric cells of 168 atoms, with no surface and no hydrogen of their own. A learned potential cooled each from a melt, at 10 K/ps from 1,900 to 700 K, in a swollen box that it then released, which left it less dense, with wider voids. r²SCAN relaxed the cells to zero pressure, though a cube keeps a shear stress of about 1 GPa, and aged them: it put a vacancy (neutral, and +2) or a proton at each O, or a hydride beside each metal atom, relaxed, undid that and relaxed again, and kept any form that was over 0.04 eV lower with no O–O or metal–metal bond. A wider search can still find lower ones. A sputtered or ALD film isn't made so, and its structure may differ.", "known_errors": "At 34 sites r²SCAN's search was repeated with twice the effort and another seed. Of their 60 forms, 49 kept their energy within 0.05 eV. Seven came out lower, by up to 0.4 eV (about 30% of r²SCAN's gap), and four higher, by up to 0.75. Forms in five compositions were relaxed again in cells eight times as large, in r²SCAN at the lower cutoff and with no new search. Some bare vacancies then gave their electrons to the band, and fell by 0.4 to 1.5 eV (30% of r²SCAN's gap or more), so the small cell can hold forms that a film wouldn't. They were all three neutral ones whose filled level lay within 0.3 eV of the conduction edge, three of 13 from there to 0.7, and seven of nine at +1 within 0.6, but none of 13 deeper forms. With electrons kept at the defect, 39 levels moved by 0.05 eV (root mean square; 4% of that gap), and 81 formation energies by 0.06, but 20 others, in which more than five atoms move over 0.5 Å, by 0.18 (15%). At the same structures, 16 r²SCAN levels differed in VASP by 0.04 eV, and 40 formation energies by 0.07 (root mean squares; 3 and 5% of the gap). From each method's conduction edge, 29 levels lay on average 0.57 eV higher in r²SCAN than in the RPA with G₀W₀'s edge, and 0.40 higher in HSE06 (19 and 14% of G₀W₀'s gap). DD-PBE0's and HISS's differed from the RPA's by 2 and 5% of it (root mean squares), though their gaps are 17% wider. Those tests were made before the hydroxyl was searched at −1. With about twice the starts its energy stayed within 0.05 eV at 17 of 24 sites, fell at six, by up to 0.3 eV (about 25% of r²SCAN's gap), and rose at one, by 0.4. A site then also starts from the whole cell's other minima, which lowered about one in eight, by a median of 0.3 eV and up to 1.2. Others may be missed by as much. In cells eight times as large, 20 forms with two electrons trapped beside one H were relaxed again too. Five of the nine whose filled level lay over r²SCAN's conduction edge or within 0.3 eV of it gave them to the band, but none of 11 deeper ones. With their electrons kept, their levels moved by 0.05 eV (root mean square; 3% of r²SCAN's gap). With the hydroxyl, 13 r²SCAN levels differed in VASP by 0.02 eV (2% of the gap), and 11 lay on average 0.57 eV over the RPA's, HSE06's 0.36 over, DD-PBE0's 0.04 under and HISS's 0.06 over (19, 12, 1 and 2% of G₀W₀'s gap). The correction for images puts its whole charge at the H, which by a model of two point charges lowers its level by about 0.02 eV.", "lab_check": "We found no measured thermodynamic level or formation energy of this defect in an amorphous film, so those and their trends with composition are unchecked. r²SCAN and HSE06 make H a shallow donor in crystalline ZnO, In₂O₃ and β-Ga₂O₃, as H or muonium is observed to be, while DD-PBE0 and HISS put its (+1/−1) level 0.3 eV under β-Ga₂O₃'s conduction edge. In dense amorphous InGaZnO₄ each method makes the lowest H⁺ stabler than the lowest H⁻ up to the conduction edge, in all eight cells, and in HSE06 no neutral atom was stable at any of 58 sites, as measured carriers and muons imply. A hydroxyl beside two trapped electrons, which was searched after that check, is stabler than the cell's lowest H⁺ at the edge in one of them in DD-PBE0 and HISS, and in none in r²SCAN or HSE06. With no bar set, H⁻'s filled level there (at the 50 or so sites where it stood out from the valence band) was on average 27% shallower in HSE06 than a measured state that grows with H but may be OH's, and 3 to 6% deeper in HISS and DD-PBE0. Five of hydrogen's harmonic wavenumbers in crystalline ZnO and In₂O₃ were 5.3% from measured ones in r²SCAN (root mean square, with the stretches' anharmonicity taken out), which just misses our bar of 5%. HSE06's gap of amorphous InGaZnO₄ is 21% under measured ones, and DD-PBE0's and HISS's are 8 to 9% over.", "cell": {"atoms": "In24 Ga24 Zn24 O96", "side_Å": 13.11, "film's_density_g/cm³": 5.24}, "site": "cell 2, site 117, an O that was chosen at random, apart from its cell's others", "cell's_gap_eV": {"r²SCAN": 1.27, "HSE06": 2.42, "DD-PBE0": 3.67, "HISS": 3.29, "HSE06, relaxed": 2.49}, "calculated_static_permittivity_in_the_correction": 10.0, "charges": [{"charge": "+1", "starting_structures": "55, of which 11 went to another place or bonding", "hydrogen_is": "a hydroxyl", "hydrogen": [{"nearest_O_Å": 0.968, "next_O_Å": 2.16, "between_those_O_Å": 3.13, "nearest_O's_metals": "Ga at 2.09 Å (5 O), Ga at 2.10 Å (5 O), Zn at 2.15 Å (4 O)", "Bader_charge_e": 0.57}], "from_the_chosen_site_Å": 3.46, "film's_change": {"furthest_move": "Ga by 0.33 Å", "bonds_made": "1 Ga–O"}, "atoms_within_3.5_Å_xyz": "H 0.00 0.00 0.00; O 0.48 -0.78 -0.30; O -1.27 1.64 0.61; O 1.68 1.59 -0.21; Ga 0.45 2.12 1.09; Ga -1.00 -1.72 -1.45; Ga 2.46 -0.13 -0.55; Ga -2.47 0.26 0.88; O -2.44 -1.07 -0.35; Zn 0.59 -2.61 0.84; O 0.58 1.12 2.61; O -0.40 -0.80 -2.97; O -0.36 -3.27 -0.67; O 1.69 -1.93 2.29; O -2.21 -0.25 2.65; Ga 1.09 0.14 -3.30", "H's_wavenumbers_cm⁻¹": [3666, 1005, 626], "formation_energy_eV": {"r²SCAN": -0.69, "HSE06": -0.49, "DD-PBE0": 0.0, "HISS": -0.18, "HSE06, relaxed": -0.43}, "of_which_the_images'_correction_in_r²SCAN_eV": 0.14, "to_add_for_a_free_energy_eV": {"for its H, against 0.05 bar of H₂": {"100 °C": 0.44}}}, {"charge": "0", "searched_without": "any start from the hydroxyl beside trapped electrons, which with one electron may be a form too, and the lowest", "starting_structures": "2, of which 1 trapped their charge elsewhere in the film and 1 gave electrons to the conduction band", "no_form": "r²SCAN found none here, and the hybrids weren't tried."}, {"charge": "−1", "searched_as": "H⁻ on metal", "starting_structures": "45, of which 5 went to another place or bonding and 6 gave electrons to the conduction band", "hydrogen_is": "H on metal", "hydrogen": [{"nearest_O_Å": 2.499, "its_metals": "Ga at 1.62 Å (3 O), Zn at 1.77 Å (4 O)", "Bader_charge_e": -0.44}], "from_the_chosen_site_Å": 2.7, "film's_change": {"furthest_move": "Ga by 0.94 Å", "move_over_0.5_Å": "1 Ga, 1 O and 1 Zn", "bonds_broken": "1 In–O, 1 Ga–O and 1 Zn–O", "bonds_made": "1 Zn–O"}, "atoms_within_3.5_Å_xyz": "H 0.00 0.00 0.00; Ga -0.80 1.20 -0.73; Zn 1.19 -0.97 -0.88; O -1.60 1.65 0.97; O 1.30 0.62 -2.17; O 2.61 -0.41 0.47; O -1.54 0.41 -2.19; O 1.05 -2.71 0.14; O 0.71 0.84 2.71; Ga -0.12 2.31 1.90; O -1.97 -1.68 1.51; O 1.40 2.64 0.82; O 0.47 -1.84 -2.51; Zn -2.59 0.18 1.89; O -0.42 2.97 -1.15; Ga -0.07 -0.23 -3.29; In 2.76 1.31 1.58", "H's_wavenumbers_cm⁻¹": [1730, 1126, 585], "highest_filled_Kohn–Sham_level_with_over_8%_on_H,_where_near_or_over_the_valence_edge_eV": {"r²SCAN": -1.43, "HSE06": -2.46, "DD-PBE0": -3.69, "HISS": -3.33, "HSE06, relaxed": -2.51}, "formation_energy_eV": {"r²SCAN": 1.12, "HSE06": 0.95, "DD-PBE0": 0.46, "HISS": 0.65, "HSE06, relaxed": 0.92}, "of_which_the_images'_correction_in_r²SCAN_eV": 0.09, "a_lower_form_one_hop_away": {"hop": "H moves among the metals", "barrier_in_r²SCAN_eV": 0.95, "formation_energy_eV": {"r²SCAN": 1.01, "HSE06": 0.89, "DD-PBE0": 0.41, "HISS": 0.66, "HSE06, relaxed": 0.86}}, "to_add_for_a_free_energy_eV": {"for its H, against 0.05 bar of H₂": {"100 °C": 0.33}}}, {"charge": "−1", "searched_as": "a hydroxyl beside two trapped electrons", "starting_structures": "98, of which 29 gave electrons to the conduction band, 28 went to another place or bonding and 8 trapped their charge elsewhere in the film", "hydrogen_is": "a hydroxyl", "hydrogen": [{"nearest_O_Å": 0.968, "next_O_Å": 2.02, "between_those_O_Å": 2.96, "nearest_O's_metals": "Ga at 1.87 Å (4 O), Zn at 2.01 Å (5 O)", "Bader_charge_e": 0.58}], "trapped_electrons": {"of_the_highest_filled_level": "In with 4 O has 29% (and gains 0.86 e), Zn with 3 O has 13% (and gains 0.25 e)", "closest_of_those_metals": "In–Zn at 2.78 Å, against 3.22 in the perfect film"}, "from_the_chosen_site_Å": 2.55, "film's_change": {"furthest_move": "O by 2.72 Å", "move_over_0.5_Å": "3 O, 1 Ga, 1 Zn and 1 In", "bonds_broken": "3 In–O, 1 Ga–O and 2 Zn–O", "bonds_made": "1 Ga–O and 2 Zn–O"}, "atoms_within_3.5_Å_xyz": "H 0.00 0.00 0.00; O -0.34 -0.19 -0.89; O 0.48 0.93 1.72; Ga -1.11 1.32 -1.68; Zn 1.16 -0.96 -1.99; O -1.85 1.78 0.04; O 2.50 -0.27 -0.55; Ga -0.32 2.42 0.93; Zn -0.64 -0.62 2.49; O 0.25 -2.09 1.70; O 1.20 2.68 -0.19; Zn -2.87 0.23 0.83; In 2.18 -1.96 0.75; O 1.09 -2.68 -0.97; In 2.66 1.45 0.54; O 1.12 0.70 -3.17", "H's_wavenumbers_cm⁻¹": [3646, 1014, 669], "trapped_electrons'_Kohn–Sham_level_eV": {"r²SCAN": -0.82, "HSE06": -1.48, "DD-PBE0": -2.57, "HISS": -2.04, "HSE06, relaxed": -1.51}, "formation_energy_eV": {"r²SCAN": 0.82, "HSE06": 0.53, "DD-PBE0": 0.05, "HISS": 0.29, "HSE06, relaxed": 0.48}, "of_which_the_images'_correction_in_r²SCAN_eV": 0.08, "relaxed_at_+1,_in_r²SCAN_at_the_lower_cutoff": {"over_the_form_given_at_+1_eV": 2.51, "film's_furthest_atom_from_its_first_place_Å": 2.54}}], "level_(+1/−1)_from_the_conduction_edge_eV": {"r²SCAN": 0.75, "HSE06": 0.51, "DD-PBE0": 0.03, "HISS": 0.23, "HSE06, relaxed": 0.45}, "that_level_with_each_form_at_−1_eV": {"searched as H⁻ on metal": {"r²SCAN": 0.9, "HSE06": 0.72, "DD-PBE0": 0.23, "HISS": 0.42, "HSE06, relaxed": 0.67}, "searched as a hydroxyl beside two trapped electrons": {"r²SCAN": 0.75, "HSE06": 0.51, "DD-PBE0": 0.03, "HISS": 0.23, "HSE06, relaxed": 0.45}}, "that_level_with_the_lower_forms_one_hop_away_eV": {"r²SCAN": 0.75, "HSE06": 0.51, "DD-PBE0": 0.03, "HISS": 0.23, "HSE06, relaxed": 0.45}, "stable_charge_at_the_conduction_edge,_before_any_hop": {"r²SCAN": "+1", "HSE06": "+1", "DD-PBE0": "+1", "HISS": "+1", "HSE06, relaxed": "+1"}, "those_methods_agree_on_it": true, "repeats": [{"method": "Exact exchange with RPA correlation in our DFT code, on r²SCAN's orbitals, with a screening cutoff of 200 eV and at the same k-point and structures. The program warns of so coarse a mesh, but in one InGaZnO₄ cell a 2×2×2 one moved a level and two barriers by under 0.01 eV (about 1% of a barrier). The gap and the edge are G₀W₀'s, on r²SCAN, with a 2×2×2 mesh and a screening cutoff of 100 eV, and the images' correction is r²SCAN's.", "cell's_gap_eV": 2.98, "level_(+1/−1)_with_the_first_form_at_−1,_from_the_conduction_edge_eV": 0.28}], "notes": ["In the second form at −1, the film doesn't go back once the defect is undone, but in r²SCAN stays 1.77 eV over where it began."], "note_on_the_runs": "A run of rough relaxations has up to four, with the time of all and the steps of the longest.", "run_times": ["rough r²SCAN relaxations of a search, in our DFT code, 31 runs (168 to 169 atoms): 51 to 609 s each on 8 vCPUs (AMD EPYC).", "relaxations with a learned potential, and not DFT, 2 runs (169 atoms): 6 to 7 s each on one shared H100.", "r²SCAN relaxation and single point, in our DFT code, 6 runs (168 to 169 atoms): 162 to 553 s each on 8 vCPUs (AMD EPYC, Intel Xeon).", "single points in HSE06, DD-PBE0, HISS, with the search for lower states, in our DFT code, 3 runs (168 to 169 atoms): 43 to 51 s each on one H200.", "HSE06 relaxation and single point, in our DFT code, 3 runs (168 to 169 atoms): 24 to 28 s each on one H200.", "r²SCAN force constants by finite differences, in our DFT code, 3 runs (169 atoms): 273 to 1,161 s each on 8 vCPUs (AMD EPYC, Intel Xeon).", "the molecule H₂ in each method, in our DFT code (2 atoms): 47 s on one H200.", "rough r²SCAN relaxations of a search, in our DFT code, 27 runs (168 to 169 atoms): 148 to 2,030 s each on 4 vCPUs (AMD EPYC, Intel Xeon).", "single points in HSE06, DD-PBE0, HISS, with the search for lower states, in our DFT code (169 atoms): 44 s on one H100.", "HSE06 relaxation and single point, in our DFT code (169 atoms): 29 s on one H100.", "single point with r²SCAN, then GW, in our DFT code (168 atoms): 42 s on one H200.", "single point with r²SCAN, then the RPA, in our DFT code, 2 runs (169 atoms): 94 to 96 s each on one H200.", "single points in r²SCAN, HSE06, DD-PBE0, HISS, with the search for lower states, in our DFT code (168 atoms): 124 s on one H200.", "single points in HSE06, with the search for lower states, in our DFT code (168 atoms): 39 s on one H200."]}